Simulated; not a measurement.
{"formula": "Y2PdAg3", "space_group": "Pmm2", "property": "orbital make-up of the electronic states", "method": {"name": "r²SCAN, with Löwdin's projections of the states", "program": "our DFT code", "known_error": "In our tests on 61 crystals, our DFT code and VASP agreed within 0.05 eV on a centre and 1 point on a share nine times in ten, but another choice of orbitals often changes a share by 10 to 60% of itself, and typically moves a centre by 0.1 eV, or by 0.3 for an early metal's d and 0.7 for a metal's p."}, "notes": ["Our DFT code projects the states on free atoms' orbitals, made orthogonal by Löwdin's method, and our own script averages over energy, so counts and shares are approximate.", "A shell's centre is the mean energy of the middle 80% of its filled states, over all its element's atoms, and its marks are the means around their 10% and 90% points. Its count includes its share of the bonds, so a formally empty shell has one too.", "Energies are from the Fermi level, and states are counted down to −12 eV, or −17 for Y 4d. A shell may have gaps between its marks, so its centre is a mean and needn't be a level. Weight in a distant band can pull a mark far out, and the centre too.", "Densities of states are of both spins, and are converged to about 5%, except beside narrow peaks and in dips. Those at the Fermi level are averaged over about 0.1 eV, so beside a steep edge they take in its tail.", "The rest of the states lies in shells that aren't named, such as most elements' outer s, or in no orbital, as between the atoms. Most metals' empty p shells aren't projected on, so their neighbours' counts and shares take in part of that weight.", "The d shell of Y is wide enough to take in part of the neighbours' states, so its weight in the filled states and at the Fermi level can be too high."], "values": {"filled_shells": {"Y 4d": {"electrons_per_atom": 2.0, "centre_eV": -2.2, "lower_mark_eV": -5.4, "upper_mark_eV": -0.2}, "Pd 4d": {"electrons_per_atom": 9.4, "centre_eV": -2.92, "lower_mark_eV": -4.5, "upper_mark_eV": -2.0}, "Ag 4d": {"electrons_per_atom": 9.8, "centre_eV": -5.1, "lower_mark_eV": -5.9, "upper_mark_eV": -3.8}}, "states_at_the_fermi_level_per_eV_per_atom": 0.66, "mean_states_per_eV_per_atom_in_ranges_from_the_fermi_level": {"−1.5 to 0 eV": 0.41, "−0.3 to 0 eV": 0.63, "0 to 0.3 eV": 0.59, "0 to 1.5 eV": 0.75}, "shares_at_the_fermi_level_percent": {"Y 4d": 58, "Pd 4d": 4, "Ag 4d": 4, "the rest": 34}, "states_at_the_fermi_level_per_eV_per_atom_of_its_element": {"Y 4d": 1.16, "Pd 4d": 0.15, "Ag 4d": 0.047}}, "structure": {"cell": {"a": 3.447, "b": 4.688, "c": 8.015}, "sites": [["Y", "1a", 0, 0, 0], ["Y", "1b", 0, 0.5, 0.4559], ["Pd", "1c", 0.5, 0, 0.3079], ["Ag", "1c", 0.5, 0, 0.6434], ["Ag", "1d", 0.5, 0.5, 0.1383], ["Ag", "1d", 0.5, 0.5, 0.8037]], "relaxed_in": "r²SCAN", "starting_structure": "a calculated one from the Alexandria database"}, "ground_state": {"method": "r²SCAN", "program": "our DFT code", "energy_above_hull_meV_per_atom": 86, "magnetic_order": "none"}, "notes_on_the_results": {"notes": ["Within 1.5 eV of the Fermi level the density of states, per eV and atom and averaged over about 0.1 eV, is highest (0.98) at +1.25 eV. Within 1.5 eV of the Fermi level it is lowest (0.31) at −1.00 eV."]}, "run_times": {"this_property": ["Our DFT code, r²SCAN single point with density of states (6 atoms, 400 k-points, 2,128-point k-mesh for the density of states): 28 s on 16 vCPUs (AMD EPYC)."]}}